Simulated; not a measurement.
{"formula": "ScZr14Ti", "space_group": "Amm2", "property": "magnetic ground state among collinear orders", "method": {"name": "r²SCAN", "program": "dft", "known_error": "On metals with no moment on V to Ni or in an f shell in our tests, it told rightly whether a magnet has a net moment or is an antiferromagnet in 4 of 7, gave moments to 7 of 18 that have no magnetic order, and made weak magnets' moments several times too large. Its competing phases and elements may have used any of our builds. Put on one zero, their energies agreed within 0.13 meV per atom in nine of ten, but about one magnetic run in fifty ended in another state."}, "notes": ["The moments are spins alone, and a site's is that within a sphere whose radius is about 0.4 of its atom's shortest bond.", "A label such as Zr1 counts that element's sites, in the structure's order.", "The polarisation is averaged over about 0.1 eV.", "r²SCAN can give a metal moments that are too large, or that the real one lacks, and can choose the wrong order."], "caution": "Some of these results are doubtful; see the notes after them.", "values": {"magnetic_order": "ferromagnetic", "kind_of_order_is_decided_in_this_method": true, "net_moment_μB_per_formula_unit": 0.68, "magnetisation_T": 0.022, "site_moments_μB": {"Sc": -0.04, "Zr1": 0.05, "Zr2": -0.06, "Zr3": -0.13, "Zr4": 0.03, "Ti": 0.79}, "spin_polarisation_at_fermi_level_percent": 2, "list_of_orders": [{"order": "parallel spins", "energy_meV_per_magnetic_atom": 0}, {"order": "spins opposed in none of the Ti–Ti pairs at 6.23 Å and all at 9.80 Å", "energy_meV_per_magnetic_atom": 5.0}, {"order": "spins opposed in all of the Ti–Ti pairs at 6.23 Å and half at 9.80 Å", "energy_meV_per_magnetic_atom": 5.1}, {"order": "spins opposed in all of the Ti–Ti pairs at 6.23 Å and none at 9.80 Å", "energy_meV_per_magnetic_atom": 6.4}]}, "structure": {"cell": {"a": 9.804, "b": 7.678, "c": 9.811}, "sites": [["Sc", "2a", 0, 0, 0], ["Zr", "2b", 0.5, 0, 0.0147], ["Zr", "2b", 0.5, 0, 0.5739], ["Zr", "4c", 0.2343, 0, 0.2304], ["Zr", "4c", 0.2658, 0, 0.7835], ["Zr", "4d", 0, 0.2122, 0.7234], ["Zr", "4e", 0.5, 0.2081, 0.2903], ["Zr", "8f", 0.2451, 0.2121, 0.5073], ["Ti", "2a", 0, 0, 0.4409]], "relaxed_in": "r²SCAN", "starting_structure": "a calculated one from the Alexandria database"}, "ground_state": {"method": "r²SCAN", "program": "dft", "energy_above_hull_meV_per_atom": 76}, "notes_on_the_results": {"notes": ["By their coarse meshes of k-points, the list's energies can be several meV off.", "This is the lowest state found from eight collinear starts. The list's distances and energies, per Ti, are from rougher runs with fewer k-points, on the structure relaxed from parallel spins. With the full k-points, and relaxed only where that promised a gain, the best other state lies 7.1 meV per Ti higher. The list leaves out further states, from +6.9 up."]}}